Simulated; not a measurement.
{"formula": "TlNiGaO4", "space_group": "Imma", "property": "magnetic ordering temperature, exchange couplings and magnons", "method": {"name": "r²SCAN+U (U = 2.4 eV on Ni) fit to collinear orders' energies, with a classical Monte Carlo", "program": "The DFT code and UppASD 6.0.2", "known_error": "On oxides and fluorides with a U it was mostly too low, and came within a quarter of the measured ordering temperature for 7 of 9 in our first test but only 1 of 11 in a second, where it gave 0.1 to 2 times the measured one, and it was far too high for a ferromagnetic iodide."}, "notes": ["These values belong to the calculated collinear order, which may well not be the real one, and another order would have others.", "The couplings are from the energies of collinear orders, with the relaxed crystal held. 15 runs were made, in cells of up to 28 atoms. The k-meshes have 64 to 125 points.", "The model leaves out anisotropy, which can hold a collinear order against a small gain.", "The Curie–Weiss temperature is much rougher than an ordering temperature, and can have the wrong sign where couplings compete.", "A coupling's neighbours are the number of such pairs that an atom of its first site has, on average.", "With the same couplings, quantum spins S would have mean-field and Curie–Weiss temperatures (S + 1)/S times as large as these classical ones.", "With a U the couplings and magnons may still be too strong. Classical spins order too low, which can hide that in the temperature.", "The values leave out spin–orbit coupling.", "The remaining notes are on the crystal's structure and ground state.", "In our tests on oxides of divalent Mn or Ni, the gap in r²SCAN with a U was mostly too narrow, by up to 1.8 eV.", "r²SCAN+U can choose the wrong magnetic order, or give one to a crystal that really has none."], "caution": "Some of these results are doubtful; see the notes after them.", "values": {"neel_temperature_K": null, "mean_field_temperature_K": null, "curie_weiss_temperature_K": -19, "model_keeps_the_order": false, "magnon_bandwidth_meV": null, "mean_spins_with_what_they_induce_μB": {"Ni": 2.0}, "chief_couplings": [{"pair": "Ni–Ni", "distance_Å": 3.07, "neighbours": 2, "spins": "parallel", "J_meV": 1.51}, {"pair": "Ni–Ni", "distance_Å": 5.32, "neighbours": 4, "spins": "opposed", "J_meV": 0.11}, {"pair": "Ni–Ni", "distance_Å": 6.15, "neighbours": 4, "spins": "opposed", "J_meV": -1.05}, {"pair": "Ni–Ni", "distance_Å": 6.15, "neighbours": 2, "spins": "parallel", "J_meV": -0.49}, {"pair": "Ni–Ni", "distance_Å": 6.15, "neighbours": 4, "spins": "opposed", "J_meV": -0.41}, {"pair": "Ni–Ni", "distance_Å": 6.23, "neighbours": 2, "spins": "parallel", "J_meV": -0.79}, {"pair": "Ni–Ni", "distance_Å": 6.95, "neighbours": 4, "spins": "parallel", "J_meV": -0.02}]}, "structure": {"cell": {"a": 6.147, "b": 6.23, "c": 8.635}, "sites": [["Tl", "4a", 0, 0, 0], ["Ni", "4c", 0.25, 0.25, 0.25], ["Ga", "4e", 0, 0.25, 0.6254], ["O", "8h", 0, 0.0081, 0.2581], ["O", "8i", 0.2385, 0.25, 0.4899]], "relaxed_in": "r²SCAN+U (U = 2.4 eV on Ni)", "starting_structure": "a calculated one from the Alexandria database"}, "ground_state": {"method": "r²SCAN+U", "program": "dft", "energy_above_hull_meV_per_atom": 103, "magnetic_order": "antiferromagnetic"}, "notes_on_the_results": {"notes": ["They are fitted to E = −Σ J e·e over pairs of unit vectors, so a positive J favours parallel spins. There are 7 couplings, out to 6.9 Å, which take in those of longer bonds. The fit misses the energies by 0.01 meV per spin, where those energies span 8.8 meV per spin.", "All of one atom's couplings add up to: Ni +5.78 meV. In such a sum each counts as positive where it favours this order. In the model, parallel spins lie 5.4 meV per spin above this order, with the structure held.", "Cooled in UppASD, the model ends in a spiral or canted state, 0.05 meV per spin below this order. That gain is 1.7% of the cooled state's energy. In that state the Ni–Ni pairs at 6.15 Å that are opposed in this order have a mean cosine of −0.81, and the Ni–Ni pairs at 6.23 Å that are parallel in this order have a mean cosine of +0.31.", "In a classical Monte Carlo (UppASD) the cooled state orders at 13 K, against 23 K in mean field. Since that state isn't the collinear order that was calculated, neither of its temperatures is given as a value."]}, "run_times": {"this_property": ["r²SCAN+U single point, 14 runs (spin-polarised): from 9 s (28 atoms, 64 k-points) to 42 s (28 atoms, 72 k-points) on 16 vCPUs (Intel Xeon), summing to 4.9 min.", "r²SCAN+U single point (14 atoms, 5×5×5 k-mesh, spin-polarised): 21 s on 4 vCPUs (Intel Xeon).", "UppASD, classical Heisenberg Monte Carlo temperature scan with the model's ground state (4 spins and 44 couplings per cell, supercells of some thousands of spins): 48 s on 16 vCPUs (AMD EPYC).", "Together these used 93 vCPU-minutes."]}}